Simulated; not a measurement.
{"property": "migration barrier, by several methods", "host": "Si3N4", "host_structure": "β-phase", "defect": "interstitial La", "charge": 3, "unpaired_electrons": 0, "definition": "The highest point of the lowest path that was found on which the guest can travel without end in at least one direction, counted from the defect's lowest form (a form is a relaxed local minimum), at a fixed charge and spin. As for diffusion in equilibrium, the path needn't pass through that form, though a guest that starts there has to get out of it first. The guest may take a host atom's site while that atom stays beside it (within 3.3 Å for the lowest form, unless the path has a lower one, and about 4.3 Å on the way, or 0.3 Å more in the larger cell). It leaves out the energy to form the defect, and any trapping at others. That path is r²SCAN's, for travel along [0 0 1]. Only this charge was tried. It needn't be the stable one at a given Fermi level.", "in_every_method": "The structures are r²SCAN's, in fixed supercells on the host's r²SCAN lattice, and the other methods' values are at those. A method shares the doubts of those that it builds on. There is no zero-point, thermal or spin–orbit term, and the two functionals have no added dispersion term. The values are for supercells with no spin polarisation, and a state with opposite moments on two parts of the defect can be lower. A charged cell has a uniform background, and no correction, which would nearly cancel in a barrier.", "check_against_measurements": "Only the two functionals were set against measurements of anything like this defect. The search can miss a lower form or path, which no later method would mend, and a measured barrier can include trapping or be along a harder direction.", "methods": [{"method": "r²SCAN", "program": "dft", "how": "Plane-wave PAW DFT, on the host's r²SCAN lattice, with the supercell fixed and all atoms free. Forms were relaxed from many starts and joined by climbing-image elastic bands, in r²SCAN at 420 eV, in 126 sites with one mean-value k-point. The search then went on from its low forms and hops in 280 sites with the Γ point. In all it took 71 relaxations and 50 bands in r²SCAN. r²SCAN's barrier is from single points on the deciding structures, at 520 eV with one mean-value k-point. Those runs were made earlier, and aren't among the times below.", "known_error": "It missed 10 loosely measured barriers of interstitials, most in nitrides, by 0.43 eV on average (at worst 1.15 too low).", "barrier_eV": 0.26}, {"method": "HSE06", "program": "dft", "how": "r²SCAN's value, plus the change from r²SCAN to HSE06 in self-consistent single points, in 126 sites at 520 eV with one mean-value k-point.", "known_error": "With its own structures it did about as well as r²SCAN on those.", "barrier_eV": 0.31}, {"method": "RPA+ on r²SCAN's orbitals", "program": "dft", "how": "r²SCAN's value, plus the change from r²SCAN to exact exchange with random-phase correlation and a local short-range correction, evaluated once on r²SCAN's orbitals. That is for the whole cell of 126 sites at 500 eV, without the cores' correlation, at the one k-point (½, ½, 0).", "known_error": "It wasn't checked on this sort of defect, and was no nearer than r²SCAN to other guests' measured barriers. Another k-point moved its change by up to 0.24 eV in a test with a small gap, and by 0.03 or less in four others.", "barrier_eV": 0.37, "each_run_with_its_scf": ["23.8 minutes on 32 vCPUs, with 25 GiB", "25.2 minutes on 32 vCPUs, with 25 GiB"]}, {"method": "RPA+ on HSE06's orbitals", "program": "dft", "how": "HSE06's value, plus the change from HSE06 to exact exchange with random-phase correlation and a local short-range correction, evaluated once on HSE06's orbitals. That is for the whole cell of 126 sites at 500 eV, without the cores' correlation, at the one k-point (½, ½, 0).", "known_error": "It wasn't checked on this sort of defect, and was no nearer than r²SCAN to other guests' measured barriers. Other k-points moved its change by up to 0.05 eV in five hops in Si and Ge.", "barrier_eV": 0.34, "each_run_with_its_scf": ["30.3 minutes on 32 vCPUs, with 32 GiB", "32.0 minutes on 32 vCPUs, with 32 GiB"]}, {"method": "CCSD(T) embedded in RPA+", "program": "dft", "how": "The value in RPA+ on HSE06's orbitals, plus the change when coupled cluster with singles, doubles and perturbative triples replaces it for 80 electrons on and around 1 La and 9 N, in the same cell and at the same k-point. It keeps about 8 to 11 virtual natural orbitals for each occupied one, with an MP2 correction for more. The rest of the crystal stays in RPA+.", "known_error": "It wasn't checked on this sort of defect, and was no nearer than r²SCAN to other guests' measured barriers. A larger region or more virtual orbitals moved it by up to 0.03 eV in five simple closed-shell hops.", "barrier_eV": 0.35, "each_run_with_its_scf_and_rpa": ["129.6 minutes on 60 vCPUs, with 52 GiB", "121.9 minutes on 60 vCPUs, with 52 GiB"]}], "warnings_in_those_runs": {"correlation_precision": "With these settings, the correlated method runs partly below double precision."}, "structures": {"about": "r²SCAN's places in the smaller cell, in Å, of the atoms near the change, at the minimum and then at the saddle, where like atoms are paired by nearness. The saddle needn't lie beside the minimum, so the arrows needn't show a single hop, and an atom's periodic image may be nearer to the guest than the place that is shown. A star marks CCSD(T)'s region.", "unit_cell_ang": [[7.605, 0.0, 0.0], [-3.803, 6.587, 0.0], [0.0, 0.0, 2.906]], "supercell_ang": [[0.0, 0.0, 8.717], [0.0, 13.173, 0.0], [-11.408, -6.587, 0.0]], "atoms": ["La* 0.00 0.00 0.00 → 0.00 0.00 -0.73", "N* 1.37 2.03 0.00 → 1.36 2.01 -0.03", "N* 1.08 -2.20 0.00 → 1.06 -2.18 -0.03", "N* -2.44 0.17 0.00 → -2.42 0.17 -0.03", "N* -1.00 2.11 -1.41 → -1.06 2.18 -1.42", "N* -1.32 -1.92 -1.41 → -1.36 -2.01 -1.42", "N* 2.33 -0.18 -1.41 → 2.42 -0.17 -1.42", "N* -1.00 2.11 1.41 → -0.99 2.11 1.41", "N* -1.32 -1.92 1.41 → -1.33 -1.91 1.41", "N* 2.33 -0.18 1.41 → 2.32 -0.20 1.41", "Si -0.26 2.85 0.00 → -0.25 2.83 0.02", "Si -2.34 -1.65 0.00 → -2.32 -1.63 0.02", "Si 2.59 -1.20 0.00 → 2.58 -1.19 0.02", "Si 2.27 1.60 -1.47 → 2.32 1.63 -1.47", "Si 0.25 -2.76 -1.47 → 0.25 -2.83 -1.47", "Si -2.52 1.17 -1.47 → -2.58 1.20 -1.47", "Si 2.27 1.60 1.47 → 2.23 1.56 1.46", "Si 0.25 -2.76 1.47 → 0.23 -2.71 1.46", "Si -2.52 1.17 1.47 → -2.46 1.15 1.46", "N 1.37 1.96 -2.90 → 1.33 1.91 -2.87", "N 1.01 -2.17 -2.90 → 0.99 -2.11 -2.87", "N -2.38 0.21 -2.90 → -2.32 0.20 -2.87"]}, "run_times": ["r²SCAN single point, in the DFT code, 2 runs (127 atoms): 12 s each on 16 vCPUs (AMD EPYC).", "HSE06 single point, in the DFT code, 2 runs (127 atoms): 50 to 60 s each on 16 vCPUs (AMD EPYC).", "RPA+ single point on r²SCAN's orbitals, in the DFT code, 2 runs (127 atoms): 1,430 to 1,514 s each on 32 vCPUs (AMD EPYC).", "RPA+ single point on HSE06's orbitals, in the DFT code, 2 runs (127 atoms): 1,822 to 1,925 s each on 32 vCPUs (AMD EPYC).", "CCSD(T) within RPA+ single point on HSE06's orbitals, in the DFT code, 2 runs (127 atoms): 7,313 to 7,778 s each on 60 vCPUs (Intel Xeon)."]}